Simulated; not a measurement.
{"formula": "CeEr3S6", "space_group": "P2_1/m", "property": "phonon spectrum", "method": {"name": "harmonic phonons by finite displacements in r²SCAN", "program": "Our DFT code for the forces and phonopy 4.13 for the interpolation, with our own scripts for the force constants and sums", "known_error": "Our tests against measurement had no spectrum whose electrons changed their state."}, "notes": ["Wavevectors q are in the reciprocal axes of the conventional cell.", "Our tests of these vibrations against measurement had no crystal with a partly filled 4f shell in the core.", "The remaining notes are on the crystal's structure and ground state.", "Er is calculated as trivalent, with its 4f electrons held in the core, so their moment and levels are left out. Its PAW file is pslibrary's, regenerated with an added f projector that was set by agreement with VASP.", "r²SCAN leaves the 4f electron of trivalent Ce at the Fermi level, which can make an insulator a metal. A partly filled 4f shell has several states in r²SCAN, and a calculation can end in one that is up to 0.1 eV per atom above the lowest.", "Beside the open 4f shell of trivalent Ce, Eu or Yb, the gap in r²SCAN usually opens at the 4f levels, and was 4 to 8 times too narrow in our tests on five oxides.", "r²SCAN can choose the wrong magnetic order, or give one to a crystal that really has none."], "caution": "Some of these results are doubtful; see the notes after them.", "structure": {"cell": {"a": 11.007, "b": 3.965, "c": 11.265, "beta": 108.86}, "sites": [["Ce", "2e", 0.0498, 0.25, 0.1949], ["Er", "2e", 0.1611, 0.25, 0.5872], ["Er", "2e", 0.4429, 0.25, 0.3333], ["Er", "2e", 0.679, 0.25, 0.0012], ["S", "2e", 0.12, 0.25, 0.9633], ["S", "2e", 0.3935, 0.25, 0.5576], ["S", "2e", 0.478, 0.25, 0.1116], ["S", "2e", 0.7318, 0.25, 0.7709], ["S", "2e", 0.8025, 0.25, 0.2511], ["S", "2e", 0.918, 0.25, 0.5922]], "relaxed_in": "r²SCAN", "starting_structure": "a calculated one from the Materials Project"}, "values": {"has_imaginary_modes": null, "highest_frequency_cm-1": null, "mean_frequency_cm-1": null, "zero_point_energy_meV_per_atom": null, "vibrational_entropy_J_per_K_mol_atoms": null, "isochoric_heat_capacity_J_per_K_mol_atoms": null}, "ground_state": {"method": "r²SCAN", "program": "our DFT code", "energy_above_hull_meV_per_atom": 0, "magnetic_order_without_the_4f_moments_of_Er": "ferromagnetic", "kind_of_order_is_decided_in_this_method": false}, "notes_on_the_results": {"notes": ["The spectrum isn't settled, since shifts of the atoms by about 0.003 Å changed the energy or the moments by more than harmonic forces allow.", "So the following numbers, which the forces give all the same, don't count as values. They may be far off, and show neither that the crystal is stable nor that it would distort. They were found by frozen waves at 8 distinct wavevectors, interpolated by phonopy from a superlattice that is at least 7 Å across. Its magnetic state has less symmetry than its space group, as has any distortion that comes with it, which can split modes, and where it makes two kinds of one named point, the softer is listed. The lowest mode is 59i cm⁻¹ at q = (1/2, 0, 0).", "At Γ the optical modes are at 46i, 56, 60, 63, 64, 67, 68, 71, 71, 72, 76, 81, 97, 99, 113, 117, 125, 125, 127, 132, 146, 150, 171, 173, 182, 185, 187, 199, 201, 206, 207, 213, 214, 219, 222, 223, 227, 230, 230, 235, 236, 244, 245, 249, 251, 254, 256, 266, 280, 288, 292, 295, 305, 308, 334, 336 and 345 cm⁻¹. That is without the field of a longitudinal wave, with which the highest is 347 cm⁻¹. The whole spectrum's top is 348 cm⁻¹.", "On the zone's boundary, where a wave doubles the cell, the lowest mode at each point is 59i cm⁻¹ at q = (1/2, 0, 0), 36i cm⁻¹ at q = (1/2, 0, 1/2), 23i cm⁻¹ at q = (0, 0, 1/2), 47 cm⁻¹ at q = (0, 1/2, 1/2), 52 cm⁻¹ at q = (1/2, 1/2, 1/2), 57 cm⁻¹ at q = (0, 1/2, 0) and 60 cm⁻¹ at q = (1/2, 1/2, 0).", "With every imaginary mode, which is 0.5% of all, taken as a real one of the same size, the sums over the zone give a mean frequency of 183 cm⁻¹, a zero-point energy of 34.0 meV per atom, and at 298 K an entropy of 32.7 and a heat capacity of 23.1 J/(K·mol of atoms).", "The remaining notes are on the crystal's structure and ground state.", "The magnetic order is undecided, since the lowest states are too close to rank with confidence.", "The gap depends on the order: in r²SCAN and on the same k-points, another state, with opposed spins and no net moment, has a gap that is 0.06 eV wider."]}, "run_times": {"this_property": ["Our DFT code, r²SCAN single point, 61 runs (20 atoms, 128 k-points, spin-polarised): 16 to 48 min each on 16 vCPUs, summing to 28 h.", "Our DFT code, r²SCAN single point, 210 runs (40 atoms, 64 k-points, spin-polarised): 25 min to 4.5 h each on 32 vCPUs, summing to 240 h.", "Our DFT code, r²SCAN single point, with its SCF unconverged, 417 runs (40 atoms, 64 k-points, spin-polarised): 22 min to 2.1 h each on 16 vCPUs, summing to 387 h.", "Our DFT code, PBEsol+U single point, 4 runs (spin-polarised): from 31 s (20 atoms, 90 k-points) to 6.7 min (40 atoms, 64 k-points) on 16 vCPUs (AMD EPYC), summing to 14 min.", "Our DFT code, PBEsol+U search for the lowest filling of the orbitals, with its SCF unconverged (40 atoms, 4 k-points, spin-polarised, light settings): 5.0 min on 4 vCPUs (AMD EPYC).", "Our DFT code, PBEsol+U relaxation, 2 runs (40 atoms, spin-polarised): 7.0 min (48 k-points, 2 steps) and 25 min (24 k-points, 15 steps) on 16 vCPUs (AMD EPYC).", "Our DFT code, PBEsol+U single point with band energies, 2 runs (20 atoms, 90 k-points, spin-polarised): 22 s (bands at 7 k-points) and 79 s (bands at 186 k-points) on 16 vCPUs (AMD EPYC).", "Our DFT code, PBEsol+U DFPT permittivity and Born charges with their ground state (20 atoms, 90 k-points, 432-point k-mesh for the field's response in a reduced basis, spin-polarised): 12 min on 32 vCPUs (Intel Xeon).", "phonopy, phonon spectrum and thermal properties from given force constants (20 atoms): 9 s on 4 vCPUs (AMD EPYC).", "Together these used 14341 vCPU-hours."]}}